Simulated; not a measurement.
{"formula": "CaTa4O11", "space_group": "P6_322", "property": "relaxed structure and ground state", "method": {"name": "PBE0", "program": "dft", "in_general": "The crystal is relaxed with density functional theory in a plane-wave PAW code, using PBE0, a hybrid functional with a quarter of exact exchange, with spin. DFT starts from a learned potential's guess (PET-MAD or PET-OMat) where that lies near the starting structure, and from the starting structure too where the guess goes far. A few collinear magnetic orders are tried wherever a moment survives, and the relaxation keeps the starting symmetry unless such an order lowers it. All this is at 0 K, for perfectly ordered crystals, without zero-point energy, spin–orbit coupling, a Hubbard U or long-range dispersion forces. Here r²SCAN relaxes each crystal first and searches its magnetic orders. PBE0 then relaxes it again on a coarser k-mesh, and its energy is corrected to the usual mesh by the change that r²SCAN shows between the two. In HSE06, where we tested it, that leaves an error of about 2 meV per atom in an insulator, and up to 20 in a metal. Where both functionals give a crystal no moments and a gap of over 0.15 eV, and r²SCAN shows that the coarser mesh displaces its structure, that is corrected in the same way."}, "values": {"volume_Å3_per_atom": 12.82, "density_g_per_cm3": 7.61, "formation_energy_eV_per_atom": -3.08, "band_gap_eV": 5.92, "least_direct_gap_eV": 5.99, "magnetic_order": "none"}, "structure": {"cell": {"a": 6.213, "c": 12.27}, "sites": [["Ca", "2c", "1/3", "2/3", 0.25], ["Ta", "2d", "1/3", "2/3", 0.75], ["Ta", "6g", 0.6415, 0, 0], ["O", "4f", "1/3", "2/3", 0.0339], ["O", "6g", 0.2459, 0, 0], ["O", "12i", 0.0547, 0.4348, 0.6556]], "relaxed_in": "PBE0", "starting_structure": "a measured one from the Crystallography Open Database", "before_relaxation": {"space_group": "P6_322", "cell": {"a": 6.217, "c": 12.271}, "sites": [["Ca", "2c", "1/3", "2/3", 0.25], ["Ta", "2d", "1/3", "2/3", 0.75], ["Ta", "6g", 0.6411, 0, 0], ["O", "4f", "1/3", "2/3", 0.038], ["O", "6g", 0.25, 0, 0], ["O", "12i", 0.059, 0.43, 0.656]]}}, "measured": ["Measured at an unlisted temperature: a = 6.217 Å and c = 12.271 Å (Isobe et al., Acta Crystallographica B 31, 908, 1975; COD 2106525). The relaxed volume is 0.1% smaller. In the measured cell, the relaxed fractional coordinates put every atom within 0.05 Å of its measured place."], "notes_on_the_results": {"notes": ["Relaxed CaTa₄O₁₁: space group P6_322, 32 atoms in the primitive cell, 12.82 Å³ per atom, 7.61 g/cm³", "Neighbours: Ca has 8 O (6 at 2.46 and 2 at 2.65 Å). Ta1 has 6 O at 1.98 Å [TaO₆ octahedron, angles 82 to 102°]. Ta2 has 7 O (6 at 1.96 to 2.04 and 1 at 2.46 Å) [TaO₇ pentagonal bipyramid]. O1 has 3 Ta at 2.04 Å and 1 Ca at 2.65 Å. O2 has 3 Ta (2 at 1.97 and 1 at 2.46 Å, the nearest two 156° apart). O3 has 2 Ta at 1.96 and 1.98 Å (137° apart) and 1 Ca at 2.46 Å. The shortest Ta–Ta distance is 3.46 Å and Ca–Ta 3.59 Å.", "Formation energy: −3.080 eV per atom, from fcc Ca (space group Fm-3m), bcc Ta (space group Im-3m) and O₂ molecules.", "Magnetism: no moments.", "r²SCAN had relaxed the crystal to 12.87 Å³ per atom.", "Band gap (PBE0): 5.92 eV, indirect, from A to a point near k = (0.32, 0.32, 0.2). The least direct gap is 5.99 eV, at a point near k = (0, 0, 0.25). On this structure r²SCAN's gap is 4.10 eV, and its least direct gap is 4.17 eV. Here k is in the reciprocal axes of the conventional cell."]}, "run_times": {"this_calculation": ["The learned potential PET-MAD, first guess at the structure, which DFT may not use (32 atoms): 18 s on 4 vCPUs (AMD EPYC).", "r²SCAN single point, 4 runs (32 atoms): from 20 s (32 k-points, spin-polarised) to 45 s (108 k-points) on 4 vCPUs (AMD EPYC), summing to 2.0 min.", "r²SCAN relaxation (32 atoms, 32 k-points, 5 steps): 9 s on 16 vCPUs (AMD EPYC).", "PBE0 relaxation (32 atoms, 18 k-points, 5 steps): 77 s on 16 vCPUs (AMD EPYC).", "r²SCAN single point with band energies, 2 runs (32 atoms, 32 k-points): 13 s (bands at 21 k-points) and 15 s (bands at 41 k-points) on 16 vCPUs (AMD EPYC).", "r²SCAN single point with band energies (32 atoms, 32 k-points, bands at 12 k-points): 30 s on 4 vCPUs (AMD EPYC).", "PBE0 single point with band energies (32 atoms, 18 k-points, bands at 2 k-points): 59 s on 16 vCPUs (AMD EPYC).", "Together these used 57 vCPU-minutes."]}}